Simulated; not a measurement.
{"formula": "SrCrIrP2", "space_group": "I-4m2", "property": "electric field gradients and quadrupole couplings", "method": {"name": "r²SCAN", "program": "dft", "known_error": "These runs use the DFT code's usual PAW data, as the ground state did."}, "notes": ["The gradients are for atoms at rest. Vzz is the tensor's principal value of largest size. A coupling is the size of eQVzz/h, for the isotope's tabulated quadrupole moment Q (Stone, IAEA, INDC(NDS)-0833, 2021).", "Spin–orbit coupling is left out, which can move the gradients at and beside Ir. In our tests it moved some heavy elements' by next to nothing, and Bi's in Bi₂Se₃ by over half.", "The gradients are those of the magnetic state, whose order, uneven filling of the orbitals or slight distortion can give a site a gradient or an asymmetry that the structure's symmetry forbids. Where it makes a site's atoms differ, the largest is given. An NQR line leaves out the hyperfine field of that order, which would split it.", "The remaining notes are on the crystal's structure and ground state.", "r²SCAN can give a metal moments that are too large, or that the real one lacks, and can choose the wrong order."], "caution": "Some of these results are doubtful; see the notes after them.", "structure": {"cell": {"a": 3.945, "c": 11.939}, "sites": [["Sr", "2a", 0, 0, 0], ["Cr", "2c", 0, 0.5, 0.25], ["Ir", "2d", 0, 0.5, 0.75], ["P", "4e", 0, 0, 0.3575]], "relaxed_in": "r²SCAN", "starting_structure": "a calculated one from the Alexandria database"}, "values": {"sites": {"Sr": {"Vzz_1e21_V_per_m2": -3.22, "asymmetry": 0.0, "isotope": "87Sr", "quadrupole_coupling_size_MHz": 23.7, "highest_NQR_line_MHz": 3.95}, "Cr": {"Vzz_1e21_V_per_m2": 2.15, "asymmetry": 0.0, "isotope": "53Cr", "quadrupole_coupling_size_MHz": 7.79, "highest_NQR_line_MHz": 3.9}, "Ir": {"Vzz_1e21_V_per_m2": 14.2, "asymmetry": 0.0, "Vzz_axis": "along c", "isotope": "191Ir", "quadrupole_coupling_size_MHz": 280, "highest_NQR_line_MHz": 140}, "P": {"Vzz_1e21_V_per_m2": 3.29, "asymmetry": 0.64}}}, "ground_state": {"method": "r²SCAN", "program": "dft", "energy_above_hull_meV_per_atom": 0, "magnetic_order": "antiferromagnetic"}, "notes_on_the_results": {"notes": ["By Löwdin's projections in the DFT code, Ir's d orbitals hold 8.07 electrons, and dxy + dx²−y² − (dxz + dyz)/2 − dz² is −0.13, with z along the axis of Vzz. These counts move charge from anions to cations, so they compare only between sites with like neighbours, and to about 0.03 electron. A positive imbalance makes Vzz more positive, but uneven p orbitals, which aren't counted, often outweigh it.", "The gradient at Ir is less sure than the known error says.", "At Sr, Cr and P, a coarser mesh of k-points may change the gradient by up to a quarter, or by 0.04 × 10²¹ V/m² where it is small."]}, "run_times": {"this_property": ["r²SCAN single point with electric field gradients (10 atoms, 2,250 k-points, spin-polarised): 60 s on 16 vCPUs (Intel Xeon).", "r²SCAN single point with electric field gradients on a coarser k-mesh as a check (10 atoms, 1,014 k-points, spin-polarised): 92 s on 4 vCPUs (Intel Xeon).", "r²SCAN single point (10 atoms, 486 k-points, spin-polarised): 24 s on 16 vCPUs (AMD EPYC).", "Together these used 29 vCPU-minutes."]}}